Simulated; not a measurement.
{"material": "amorphous Al₈₀Hf₂₀ oxide", "family": "amorphous high-κ oxides", "design": {"base": "Al", "second": "Hf", "second_percent": 20, "third": null, "third_percent": 0, "fourth": null, "fourth_percent": 0, "nitrogen": 0}, "nominal_atomic_percent": {"Al": 30.77, "Hf": 7.69, "O": 61.54}, "method": "One cell of this glass, which learned potentials quenched from the melt and DFT then relaxed. One cell's values scatter about the glass's. Springs kept the hot anions from pairing. So fast a quench leaves more disorder than a real glass has, and the composition may really crystallise or unmix. VASP then calculated the cells in r²SCAN+rVV10 at one k-point, without spin. A cell counts as relaxed if no force is over 0.15 eV/Å. A learned potential proposes how the ions follow a strain or a field, and directions in which it slides are pinned. That can leave one cell's modulus a fifth too high. The moduli are Voigt's averages, an upper bound. Neighbours are counted within 1.32 times the cation's usual distance to its three nearest anions, and their means are over the cations. The mean bond length averages each kind of bond's median. The formation energy is from the elements' crystals and molecules, whose runs had their own cutoff and k-meshes, with no correction. The electrons' responses are plain r²SCAN's. The spectrum is of independent electrons on a finer mesh, with the empty bands raised by HSE06's shift. Tauc's line is fitted where α is 30,000 to 200,000 per cm, and no gap is given where it ends well below the cells' lowest transitions. The index is at 633 nm, from ε∞ in a finite field, with that spectrum's dispersion.", "check_against_measurements": {"summary": "Against measurements on dense films and bulk glasses of oxides and oxynitrides, this method's mean error, and its root-mean-square error in a change, were: density 1% low and 5% (45 cases); Young's modulus 18% low and 21% (29 cases); index 1% high and 3% (34 cases); dielectric constant κ 3% low and 37% (76 cases); Tauc gap 13% low and 23% (31 cases, and 1 with no value). Over amorphous materials of all sorts, they were 1% high and 2% for 50 bond lengths, and 1% high and 13% for 53 coordination numbers. No formation energy or thermal conductivity was compared.", "properties": {"density": {"bar": "met", "least_change_taken_as_resolved": "12%"}, "Young's modulus": {"bar": "missed, with an error in a change of 21% (23% among films), against a bar of 11% and 64% for predicting no change", "least_change_taken_as_resolved": "26%"}, "refractive index": {"bar": "missed, with an error in a change of 4.1% among films, against a bar of 3.5% and 19% for predicting no change", "least_change_taken_as_resolved": "7%"}, "dielectric constant κ": {"bar": "missed, with an error in a change of 37% (45% among films), against a bar of 15% and 90% for predicting no change", "least_change_taken_as_resolved": "57%"}, "Tauc gap": {"bar": "missed, with an error in a change of 23%, against a bar of 9% and 39% for predicting no change", "least_change_taken_as_resolved": "26%"}, "mean bond length": {"bar": "missed, with an error in a change of 2.7% among films, against a bar of 2% and 22% for predicting no change", "least_change_taken_as_resolved": "4%"}, "mean coordination number": {"bar": "missed, with an error in a change of 13% (15% among films), against a bar of 10% and 69% for predicting no change", "least_change_taken_as_resolved": "17%"}}}, "atoms_in_the_cell": {"Al": 30, "Hf": 7, "O": 59}, "density_g_per_cm3": 4.609, "youngs_modulus_gpa": 143.864, "mean_coordination": 4.838, "mean_bond_length_angstrom": 1.875, "formation_energy_ev_per_atom": -3.321, "static_dielectric_constant": 9.913, "refractive_index": 1.759, "tauc_gap_ev": 5.5, "bulk_modulus_gpa": 108.454, "shear_modulus_gpa": 56.244, "electronic_dielectric_constant": 3.039, "hse06_gap_between_levels_at_gamma_ev": 5.516, "failures": [], "structure_from_the_learned_potential": {"cubic_cell_side_angstrom": 10.278, "positions_angstrom": {"Al": [[4.202, 4.601, 10.049], [3.299, 8.162, 3.818], [5.91, 9.924, 0.979], [6.304, 6.962, 0.304], [2.31, 2.135, 5.651], [3.222, 1.461, 0.572], [4.605, 8.518, 6.457], [6.612, 2.448, 9.853], [4.786, 6.425, 2.351], [7.545, 3.681, 4.415], [5.367, 3.17, 2.221], [10.117, 4.338, 2.231], [0.627, 8.021, 5.419], [3.008, 0.771, 7.964], [2.484, 8.376, 8.179], [10.235, 6.511, 7.46], [3.155, 5.532, 7.031], [0.221, 7.867, 2.452], [8.037, 4.872, 8.802], [2.861, 8.771, 0.779], [8.748, 7.889, 9.788], [9.67, 2.749, 0.056], [2.351, 2.46, 2.954], [7.769, 8.137, 2.454], [6.322, 5.972, 6.407], [0.496, 3.837, 7.628], [8.82, 6.226, 4.84], [3.947, 4.859, 4.464], [0.884, 4.651, 4.734], [0.35, 0.37, 1.53]], "Hf": [[5.283, 3.278, 7.245], [7.846, 1.418, 2.561], [0.021, 0.481, 8.42], [1.295, 5.911, 0.049], [10.001, 0.94, 5.004], [5.229, 1.049, 4.986], [8.019, 9.131, 6.685]], "O": [[9.642, 9.256, 5.343], [8.649, 7.169, 6.551], [1.333, 3.911, 3.143], [6.939, 9.661, 2.476], [5.491, 3.536, 0.379], [3.873, 9.536, 7.703], [6.523, 10.177, 5.842], [9.368, 4.685, 3.906], [3.484, 7.245, 7.088], [9.369, 2.672, 1.841], [0.649, 6.242, 1.948], [8.099, 3.336, 9.665], [8.98, 7.497, 3.592], [9.704, 0.851, 0.081], [4.804, 5.082, 6.033], [6.203, 2.844, 5.472], [9.357, 4.869, 7.649], [3.436, 2.957, 4.44], [0.249, 6.229, 5.467], [7.69, 6.377, 9.697], [5.757, 1.477, 3.184], [4.082, 10.129, 0.734], [8.492, 2.112, 4.447], [3.799, 2.408, 1.911], [2.462, 5.151, 5.396], [3.356, 1.918, 9.212], [6.175, 7.727, 6.609], [4.826, 6.117, 0.457], [10.134, 6.963, 9.197], [1.23, 9.087, 1.491], [4.076, 9.354, 4.91], [1.796, 9.928, 9.015], [1.575, 1.325, 4.218], [9.054, 0.789, 6.856], [2.568, 7.562, 9.787], [6.169, 1.959, 8.292], [0.29, 2.525, 8.745], [6.474, 8.637, 10.215], [10.201, 4.431, 0.404], [2.621, 4.578, 0.4], [0.821, 3.266, 5.955], [3.703, 7.945, 2.095], [1.505, 0.948, 6.835], [1.668, 1.502, 1.478], [7.071, 3.441, 2.727], [6.775, 1.183, 0.733], [1.5, 5.324, 7.922], [9.054, 8.212, 1.219], [6.517, 6.949, 2.109], [6.649, 4.834, 7.739], [1.026, 8.055, 7.122], [3.874, 1.768, 6.566], [4.709, 4.699, 2.86], [4.2, 6.686, 4.092], [4.002, 4.53, 8.294], [7.289, 5.37, 5.054], [8.771, 9.193, 8.569], [9.585, 0.253, 2.975], [1.514, 8.163, 3.934]]}}, "structure_relaxed_by_dft": {"cubic_cell_side_angstrom": 10.266, "positions_angstrom": {"Al": [[4.192, 4.583, 10.043], [3.283, 8.148, 3.81], [5.904, 9.914, 0.985], [6.297, 6.947, 0.311], [2.307, 2.136, 5.637], [3.215, 1.465, 0.563], [4.605, 8.516, 6.435], [6.608, 2.43, 9.836], [4.776, 6.412, 2.356], [7.525, 3.675, 4.416], [5.366, 3.161, 2.216], [10.12, 4.352, 2.215], [0.602, 8.018, 5.411], [2.994, 0.775, 7.949], [2.488, 8.369, 8.158], [10.228, 6.511, 7.45], [3.156, 5.523, 7.024], [0.22, 7.861, 2.448], [8.033, 4.863, 8.803], [2.859, 8.762, 0.774], [8.733, 7.882, 9.783], [9.66, 2.743, 0.057], [2.356, 2.461, 2.938], [7.763, 8.129, 2.464], [6.315, 5.962, 6.413], [0.494, 3.831, 7.622], [8.814, 6.216, 4.839], [3.945, 4.84, 4.462], [0.877, 4.644, 4.725], [0.349, 0.37, 1.533]], "Hf": [[5.277, 3.266, 7.241], [7.847, 1.42, 2.563], [0.012, 0.474, 8.413], [1.296, 5.906, 0.035], [10.0, 0.962, 5.011], [5.196, 1.054, 4.965], [8.0, 9.136, 6.677]], "O": [[9.623, 9.264, 5.344], [8.651, 7.174, 6.541], [1.342, 3.912, 3.136], [6.932, 9.653, 2.485], [5.482, 3.514, 0.369], [3.866, 9.537, 7.673], [6.499, 10.17, 5.815], [9.37, 4.69, 3.898], [3.489, 7.238, 7.078], [9.366, 2.682, 1.841], [0.647, 6.233, 1.941], [8.089, 3.325, 9.654], [8.977, 7.489, 3.597], [9.686, 0.85, 0.088], [4.805, 5.071, 6.029], [6.182, 2.846, 5.459], [9.347, 4.87, 7.642], [3.449, 2.94, 4.429], [0.255, 6.218, 5.474], [7.69, 6.362, 9.702], [5.752, 1.482, 3.172], [4.078, 10.118, 0.729], [8.486, 2.124, 4.452], [3.803, 2.398, 1.904], [2.46, 5.108, 5.405], [3.343, 1.925, 9.192], [6.172, 7.718, 6.594], [4.825, 6.093, 0.465], [10.125, 6.967, 9.185], [1.233, 9.077, 1.489], [4.057, 9.348, 4.89], [1.795, 9.919, 8.996], [1.584, 1.324, 4.201], [9.032, 0.797, 6.853], [2.571, 7.555, 9.768], [6.165, 1.932, 8.275], [0.293, 2.518, 8.734], [6.476, 8.623, 10.216], [10.185, 4.434, 0.381], [2.615, 4.568, 0.414], [0.799, 3.25, 5.945], [3.691, 7.923, 2.089], [1.492, 0.939, 6.809], [1.665, 1.504, 1.47], [7.066, 3.437, 2.724], [6.777, 1.177, 0.736], [1.5, 5.321, 7.923], [9.044, 8.206, 1.226], [6.506, 6.944, 2.12], [6.641, 4.827, 7.746], [1.031, 8.054, 7.107], [3.855, 1.776, 6.565], [4.706, 4.688, 2.859], [4.18, 6.673, 4.096], [3.993, 4.521, 8.286], [7.29, 5.358, 5.065], [8.764, 9.179, 8.562], [9.581, 0.258, 2.98], [1.499, 8.143, 3.927]]}}, "run_times": ["melt and quench on the learned potential PET-MAD-S 1.6 (with VASP's single points, to correct its pressure), 6 runs (96 to 99 atoms): 2,692 to 5,822 s each on 4 vCPUs (AMD EPYC, Intel Xeon).", "r²SCAN+rVV10 relaxation in VASP, 6 runs (96 to 99 atoms): 263 to 454 s each on 16 vCPUs (AMD EPYC).", "r²SCAN response to a field in VASP, 4 runs (96 to 99 atoms): 753 to 1,265 s each on 16 vCPUs (AMD EPYC).", "r²SCAN+rVV10 force constants in VASP, 4 runs (96 to 99 atoms): 501 to 796 s each on 16 vCPUs (AMD EPYC).", "r²SCAN+rVV10 elastic constants in VASP, 6 runs (96 to 99 atoms): 636 to 995 s each on 16 vCPUs (AMD EPYC, Intel Xeon).", "HSE06 levels in VASP, 4 runs (96 to 99 atoms): 103 to 195 s each on 16 vCPUs (AMD EPYC, Intel Xeon).", "r²SCAN optical spectrum in VASP, 4 runs (96 to 99 atoms): 310 to 921 s each on 16 vCPUs (AMD EPYC, Intel Xeon)."]}